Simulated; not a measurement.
{"formula": "In2Se3", "space_group": "Imm2", "property": "point defect", "of": {"defect": "Se vacancy", "site": ["Se", "2a", 0, 0, 0.2767]}, "method": {"name": "r²SCAN+rVV10 supercell at one k-point, searched from several starting structures in PBEsol, corrected for its size, and set against HSE06's band edges", "program": "VASP 6.6.1, with our DFT code for the band edges and the permittivity, and pydefect 0.10.1 for the correction", "known_error": "Seven anion vacancies' levels were 0.6 eV from measured ones on average; formation energies were 0.5 eV off for Schottky and Frenkel pairs, nearly all in halides, and a like calculation of neutral oxygen vacancies was 0.8 eV off."}, "notes": ["Charges from +2 to −2 were calculated, in a supercell of 50 atoms whose images lie 12.3 Å apart. There, at one mean-value k-point, away from Γ, VASP relaxed 13 defect structures with PBEsol, and then, with r²SCAN+rVV10, the best at each charge that the defect held. A relaxation stops, often at its first step in the second functional, once it is predicted to gain under 4 meV more in the first or 8 meV in the second, and that gain is counted. One that runs out of steps may have up to 50 meV left. The size correction (after Kumagai and Oba) uses a static permittivity of 9.5 to 16.2 by axis. Of two sites it is on the one that is lowest at a charge of +2, by 1.10 eV in PBEsol. Its other charges were started only there, and on another site its levels may differ."], "caution": "The crystal's structure or ground state is in some doubt; see the notes after the results.", "values": {"host_band_gap_eV": 1.13, "stable_charges": [0], "transition_levels": [], "formation_energy_with_fermi_level_at_valence_band_top_eV": {"0": 0.73, "-1": 2.06, "-2": 3.4}, "formation_energy_with_fermi_level_in_mid_gap_eV": 0.73, "growth_for_these_energies": {"favours_the_defect": "most", "chemical_potentials_from_elements_at_0_K_eV": {"Se": -0.57}, "in_equilibrium_with": ["solid In₁₁Se₁₆ (structure by analogy)"]}, "opposite_growth": {"chemical_potentials_from_elements_at_0_K_eV": {"Se": 0.0}, "in_equilibrium_with": ["elemental Se"], "adds_to_formation_energy_eV": 0.57}}, "structure": {"cell": {"a": 4.084, "b": 12.31, "c": 5.777}, "sites": [["In", "4d", 0, 0.1584, 0], ["Se", "2a", 0, 0, 0.2767], ["Se", "4d", 0, 0.3473, 0.2102]], "relaxed_in": "r²SCAN+rVV10", "starting_structure": "a guess, made by putting other elements into another crystal's structure, and relaxing or resizing it with learned potentials"}, "ground_state": {"method": "r²SCAN+rVV10", "program": "our DFT code", "energy_above_hull_meV_per_atom": 14, "magnetic_order": "none"}, "notes_on_the_results": {"notes": ["Aligned by the mean electrostatic potential, HSE06's valence-band top lies 0.32 eV below r²SCAN+rVV10's, and its conduction-band bottom 0.19 eV above r²SCAN+rVV10's, whose gap is 0.62 eV with the supercell's settings. Unless it is said below, a deep level stays put while those edges move, so its depth changes by that edge's shift.", "The defect is neutral at every Fermi level, with no level in the gap. No negative state was found to be stable in the gap (though the crossing (0/−1) lies only 0.19 eV inside the conduction band).", "At a charge of 0, its 2 nearest In (at first 2.52 Å away) move about 0.35 Å inwards.", "At a charge of −2 it or the atoms near it can rearrange, but the best such structure that was found misses being stable by 0.41 eV where it comes nearest: its 2 nearest In (at first 2.52 Å away) move about 0.65 Å inwards.", "The remaining notes are on the crystal's structure and ground state.", "The crystal lies 14 meV per atom above another structure of this formula, one built by analogy with a form of In₂S₃, in space group I4_1/amd.", "Another structure of this formula, a measured one (COD 2106380) in space group P6_1, lies 10 meV per atom below the crystal.", "At its size, the gap in r²SCAN+rVV10 is typically 20 to 40% too narrow, by our tests, and can be under half the real one."]}, "run_times": {"this_property": ["Our DFT code, r²SCAN single point, 2 runs (5 atoms): 4 s (64 k-points) and 12 s (243 k-points) on 4 vCPUs.", "Our DFT code, r²SCAN single point with band energies, 2 runs (5 atoms, 144 k-points): 8 s (bands at 8 k-points) and 21 s (bands at 163 k-points) on 4 vCPUs.", "Our DFT code, HSE06 single point with band energies (5 atoms, 135 k-points, bands at 1 k-point): 65 s on 16 vCPUs (Intel Xeon).", "Our DFT code, r²SCAN single point with band energies (5 atoms, 135 k-points, bands at 4 k-points): 9 s on 4 vCPUs (Intel Xeon).", "Our DFT code, r²SCAN DFPT Γ-point phonons, permittivity and Born charges with their ground state (5 atoms, 243 k-points, further k-points of its own for the field's response): 67 s on 16 vCPUs (Intel Xeon).", "pydefect, finite-size charge corrections, 12 runs: 2 to 3 s each on 4 vCPUs (AMD EPYC), summing to 26 s.", "Its runs, timed or not, include those on the perfect crystal, and any on an element, but not those behind its hull of competing phases."]}}